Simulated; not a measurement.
{"step": "CuO(dmap)* → Cu(dmap)* + O*", "abbreviations": {"dmap": "1-dimethylamino-2-propoxide, C5H12NO"}, "face": "Cu(111)", "about": "Part of a network of reactions for the thermal atomic layer deposition of Cu on itself. The slab was cut from the crystal at rev-vdW-DF2's lattice (a = 3.608 Å), and is 6.2 Å thick, with its lowest 50% of atoms held. In rev-vdW-DF2's tests of this slab with Cl, CO and an adatom, a finer k-mesh than the energies' moved an energy of adsorption by up to 0.02 eV (1.4%), a wider cell (where the site was the same) by 0.03 eV (2.2%), and more held layers by 0.04 eV (3.0%), where the percentages are of those energies' mean size.", "method": "Plane-wave PAW DFT in our DFT code. rev-vdW-DF2 made the structures and vibrations, from starts that learned potentials proposed, and r²SCAN+rVV10, optB88-vdW and RPBE are single points on those structures. optB88-vdW is close kin to rev-vdW-DF2, so their agreement shows little, and RPBE has no dispersion, so it binds large fragments too weakly. A star marks what is adsorbed. Each fragment is alone in its cell on a clean face, where a film that grows is crowded and rough. Energies are electronic, with no zero-point energy unless they say so. The slab is Cu64, with its lowest 32 atoms held, in a cell of 0.90 nm² by 25 Å, with a dipole correction. Its k-mesh is 2×2 shifted for structures and 4×4 shifted for energies, which are extrapolated from a Gaussian smearing of 0.2 eV. Each energy had a search for lower electronic states. rev-vdW-DF2's also tested for a magnet, and the other methods have spin only where it found one. Wavenumbers are with the slab held still, so by the reduced mass the stretch of a bond to one of its atoms is too low, by up to about half where that atom is much the lighter. Reactants and products are each at their lowest found, and apart, from runs that aren't among those timed here. Atoms count as bonded within 1.22 times the sum of their covalent radii plus 0.1 Å, and hollows of different stacking aren't told apart.", "search": "The learned potential PET-MAD began 18 scans and 40 guesses with the bonds half made, and refined the lowest, which it also tried at 24 other places. Another learned potential climbed from 32 copies of the lowest tops. DFT tried 5 of the lowest paths, and a lower one may exist. Moves between sites and conformers are taken to be faster than the step. One calculator jumped between all these structures, which is the likely cause of any warning on its trajectory's energy.", "known_errors": ["Against 15 barriers of small molecules on Ru, Rh, Ir and NiAl, derived from measurements (three are those of functionals that match molecular beams, one of them RPBE), the mean absolute error was 0.41 eV (46% of the mean size) in rev-vdW-DF2, 0.50 (55%) in r²SCAN+rVV10, 0.35 (39%) in optB88-vdW and 0.16 (18%) in RPBE. On average rev-vdW-DF2 put the 7 from the gas 0.56 eV (77%) too low, the 5 splittings on the surface 0.29 eV (31%) too low and the 3 recombinations 0.28 eV (22%) too high. In rev-vdW-DF2, 29 differences between them of over 0.2 eV (0.87 on average) were 58% off, and 86% had the right sign. So rev-vdW-DF2 missed our pass mark (0.2 eV and 25%, with differences under 50% off and 85% right in sign). RPBE met it. Trends between faces are barely tested. No measured case had a halogen, a precursor or a large ligand, or was on Mo or a silicide.", "In all 26 whole reactions that were checked against tabulated enthalpies (of metal halides, carbonyls and RuO₄), all four methods put the way from the gaseous precursor to the film too far uphill, by a mean 1.6 to 1.9 eV a molecule (47% to 57% of the mean size). Their spread doesn't show this error, and how it's shared among the steps is unknown.", "A random 162 steps were searched again on PET-MAD alone, about three times as hard and from another seed. In rev-vdW-DF2 its top was over 0.1 eV lower (about 14% of a typical barrier) in 24, and that much higher in 11. Only 10 of the lower ones were converged saddles that lead to the products, and those were at most 0.5 eV lower.", "As a test of the program alone, VASP made r²SCAN+rVV10 single points on the same structures for 1099 steps of smaller fragments without spin. Its barriers differed from our DFT code's by a mean 0.004 eV (0.6% of their mean size), and by at most 0.03."], "outcome": "The top is a saddle that was converged on DFT's forces, with a negative curvature along its mode. DFT relaxations from its two sides gave the structures before and after it. Those could stop at 0.05 eV/Å, so either may be a shelf and no true minimum.", "top_above_the_reactants_eV": {"rev-vdW-DF2": 0.27, "r²SCAN+rVV10": 0.31, "optB88-vdW": 0.27, "RPBE": 0.16, "range": "0.15 eV, 59% of their mean size (0.04 eV without RPBE)"}, "reaction_energy_eV": {"rev-vdW-DF2": 0.2, "r²SCAN+rVV10": 0.22, "optB88-vdW": 0.2, "RPBE": 0.1, "range": "0.12 eV, 67% of their mean size (0.02 eV without RPBE)", "signs": "agree"}, "rates": {"about": "By transition-state theory, at kT/h over the highest in free energy of the top and the two sides, with no tunnelling, diffusion or count of equivalent paths. Where two fragments meet, a constant is per site, and is to be multiplied by both coverages. The adsorbate's atoms vibrate harmonically on a rigid slab, with imaginary modes and those under 50 cm⁻¹ raised to that, which understates the entropy of what is loosely bound.", "°C": [200, 300, 400], "forward": {"rev-vdW-DF2_zero_point_change_to_the_top_eV": -0.01, "rev-vdW-DF2_prefactor_over_the_top_at_300_°C_per_s": "2.4e+12", "log10_rate_constant_per_s": {"rev-vdW-DF2": [9.6, 10.1, 10.5], "r²SCAN+rVV10": [9.1, 9.7, 10.1], "optB88-vdW": [9.6, 10.1, 10.4], "RPBE": [10.8, 11.1, 11.3], "range": [1.7, 1.4, 1.2], "range_without_RPBE": [0.5, 0.4, 0.4]}}, "backward": {"rev-vdW-DF2_zero_point_change_to_the_top_eV": -0.01, "rev-vdW-DF2_prefactor_over_the_top_at_300_°C_per_s": "1.9e+12", "log10_rate_constant_per_s": {"rev-vdW-DF2": [11.6, 11.7, 11.8], "r²SCAN+rVV10": [11.3, 11.5, 11.6], "optB88-vdW": [11.7, 11.8, 11.9], "RPBE": [11.8, 11.9, 11.9], "range": [0.5, 0.4, 0.3], "range_without_RPBE": [0.4, 0.3, 0.3]}}}, "in_rev-vdW-DF2": {"apart": {"CuO(dmap)*": "Cu to 2 Cu; O to 3 Cu (×2)", "Cu(dmap)*": "Cu to 4 Cu; O to 3 Cu", "O*": "O to 3 Cu"}, "along_the_path": {"before": {"eV_against_the_top_on_the_structures_mesh": -0.29, "parting_Cu1–O21_Å": 1.82, "bonded": "Cu to 2 Cu; O to 3 Cu (×2)"}, "top": {"eV_against_the_top_on_the_structures_mesh": 0.0, "parting_Cu1–O21_Å": 2.65, "bonded": "Cu to 3 Cu; O to 3 Cu (×2)"}, "after": {"eV_against_the_top_on_the_structures_mesh": -0.01, "parting_Cu1–O21_Å": 3.0, "bonded": "Cu to 3 Cu; O to 3 Cu (×2)"}}, "at_the_top": {"bonds_to_the_slab_Å": {"Cu1–Cu(s)": [2.38, 2.38, 2.44], "O8–Cu(s)": [2.04, 2.08, 2.11], "O21–Cu(s)": [1.91, 1.93, 1.94]}, "own_bonds_Å": {"C2–C6": 1.53, "C6–O8": 1.43, "C6–C9": 1.53, "Cu1–N12": 1.99, "C9–N12": 1.49, "N12–C13": 1.48, "N12–C17": 1.48}, "bader_charge_e": -1.17, "bader_charges_e": {"Cu1": 0.29, "C2": 0.01, "C6": 0.53, "O8": -1.08, "C9": 0.29, "N12": -0.94, "C13": 0.3, "C17": 0.29, "O21": -0.98}, "work_function_eV": {"clean": 5.02, "with_it": 3.29}, "d_band_centre_of_the_bonded_atoms_when_clean_eV": -2.44, "largest_move_of_a_slab_atom_Å": 0.13, "wavenumbers_cm-1": "43 52 62 71 108 129 156 165 180 202 231 259 272 275 290 306 334 339 397 411 452 486 519 520 820 842 896 917 978 1005 1050 1063 1087 1102 1157 1168 1217 1265 1284 1311 1343 1359 1393 1404 1422 1426 1431 1434 1437 1448 1454 2863 2880 2886 2890 2920 2963 2990 2996 3000 3011 3040 3050", "structure_Å": "Cu1 0.00 0.00 1.86; C2 -4.06 2.28 3.26; H3 -4.36 3.17 2.68; H4 -4.78 1.47 3.05; H5 -4.10 2.53 4.33; C6 -2.65 1.86 2.85; H7 -1.95 2.67 3.10; O8 -2.59 1.66 1.44; C9 -2.26 0.58 3.61; H10 -2.61 0.67 4.66; H11 -2.79 -0.26 3.14; N12 -0.81 0.24 3.66; C13 -0.67 -1.05 4.38; H14 -1.07 -0.95 5.41; H15 -1.23 -1.83 3.85; H16 0.39 -1.33 4.43; C17 -0.03 1.29 4.36; H18 1.00 0.94 4.49; H19 -0.01 2.21 3.77; H20 -0.48 1.49 5.36; O21 1.17 2.30 1.23; Cu(s) 1.26 0.79 0.01; Cu(s) -0.06 -1.43 -0.04; Cu(s) -1.34 0.79 -0.01; Cu(s) -3.93 0.82 0.08; Cu(s) -2.63 3.13 0.03; Cu(s) -0.10 3.14 0.07; Cu(s) 2.53 3.09 0.12"}}, "doubts": ["Some of these results are doubtful; see the notes after them."], "notes_on_the_results": {"doubts": ["On a rigid slab the saddle has no imaginary mode, so its lowest one is left out of the rates."]}, "run_times": ["a search for a fragment's poses with the learned potential PET-MAD (85 atoms): 694 s on 16 vCPUs (AMD EPYC).", "a search for a step's saddles with the learned potential PET-MAD (85 atoms): 892 s on 16 vCPUs (AMD EPYC).", "rev-vdW-DF2 search for a saddle and its ends in our DFT code, with the learned potential PET-MAD choosing the steps, 2 runs (85 atoms): 897 to 898 s each on 16 vCPUs (AMD EPYC, Intel Xeon).", "rev-vdW-DF2 relaxation of a slab in our DFT code (64 atoms): 33 s on 16 vCPUs (AMD EPYC).", "rev-vdW-DF2 single point on a slab in our DFT code, with a search for lower electronic states, 3 runs (64 to 85 atoms): 22 to 1,362 s each on 16 vCPUs (AMD EPYC, Intel Xeon).", "r²SCAN+rVV10 single point on a slab in our DFT code, with a search for lower electronic states, 2 runs (64 to 85 atoms): 210 to 792 s each on 16 vCPUs (AMD EPYC, Intel Xeon).", "optB88-vdW single point on a slab in our DFT code, with a search for lower electronic states, 2 runs (64 to 85 atoms): 73 to 102 s each on 16 vCPUs (AMD EPYC, Intel Xeon).", "RPBE single point on a slab in our DFT code, with a search for lower electronic states, 2 runs (64 to 85 atoms): 50 to 90 s each on 16 vCPUs (AMD EPYC).", "searches for saddles and their ends with a learned potential, and not DFT (85 atoms): 19 s on one shared H100.", "rev-vdW-DF2 force constants of an adsorbate by finite differences in our DFT code, 4 runs (85 atoms): 1,298 to 2,012 s each on 16 vCPUs (Intel Xeon)."]}